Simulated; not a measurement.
{"title": "A matched pair for the selective deposition of HfO₂: Hf(NMe₂)₄, with aniline as the inhibitor, on Ru(10-10) and on HfO₂", "precursor": "Hf(NMe₂)₄ [tetrakis(dimethylamido)hafnium]", "inhibitor": "aniline", "co-reactant": "H₂O [water]", "series": ["Selective deposition: Hf(NMe₂)₄ [tetrakis(dimethylamido)hafnium], after aniline, on two surfaces. The first is each member in turn, and the second is amorphous HfO₂ with 6.7 OH per nm²"], "method": "Plane-wave PAW DFT, on periodic slabs. Learned potentials quenched any glass and proposed the poses and paths, and r²SCAN+rVV10 refined the lowest, so it gives the structures, bond lengths and charges. The other functionals' energies are single points on those structures, with hybrids only where the slab has a gap. A lower pose or path may exist, and only a few sorts of first reaction were searched. On a layer those were up to three sorts at what is left of the surface, and one attack on the inhibitor.", "known_errors": "Such calculations failed our test of whether they predict a measured selectivity. A kinetic rule, which we fixed beforehand, turned their energies into a call of growth on one surface, on the other, or with no selectivity. It was right for 22 of 50 published cases (44%), where always saying “no selectivity” is right for 25. Of the 25 selective cases it got 6 and had 3 backwards, and it called 9 of the other 25 selective. Where all the functionals agreed it was right for 19 of 38. On 24 further cases it got 11, as does that same guess. This tests the slabs, the energies and that rule together, and says nothing of any one energy's accuracy. The simpler comparisons of rates that are given here weren't tested themselves, and neither they nor the methods' agreement should be read as a forecast of whether or where a film grows. Each surface is one small, ideal patch, which is taken to stay as it is. A rate is that of the most reactive site that was found, however scarce, so a face with few such sites can seem as reactive as one with many. Steps, grain boundaries, dirt, later reactions, the precursor's decomposition in the gas and the growth of nuclei are left out, so a ratio of first steps' rates isn't a film's selectivity. This method's transition states missed our check against measurements: r²SCAN+rVV10 put 18 of 19, mostly of small molecules on silicon and metals, lower against the gas than experiments do, and was off by 0.38 eV on average (76% of their mean size, or 3.7 decades in a rate at 250 °C), and rev-vdW-DF2 by 0.30 eV (59%). A second check judged r²SCAN+rVV10's mean errors by pass marks that we fixed beforehand. Its measurements are mostly of small molecules, and its desorptions mostly of weakly bound ones, near 200 K. The 55 free-energy barriers to desorption from metals were 22% off, mostly too high, which passes, but is no better than guessing one value for all (rev-vdW-DF2 was 30% off, mostly too low, and misses). Without Au and Ag r²SCAN+rVV10's error is 32%, which would miss. The 31 on bare oxides and graphite were 18% off, which passes (rev-vdW-DF2 was 29% off, and misses). The 20 prefactors of desorption were 1.5 decades off, mostly too high, which only just passes, but is no better than guessing one value for all. The 16 free-energy barriers to a first reaction on metals were 26% off, mostly too low, which misses (rev-vdW-DF2 was 26% off, mostly too low, and misses). The 14 free-energy barriers to a layer's decomposition on metals were 51% off, mostly too high, which misses, and is no better than guessing one value for all (rev-vdW-DF2 was 50% off, and misses). The worst was four times too high, in a perfect layer that left its fragments no free site, and 3 more layers gave no value. The 10 chances that a precursor reacts at a collision were 4.2 decades off, too high in 8, which misses, and is no better than guessing one value for all (rev-vdW-DF2 was 4.0 decades off, too high in 8, and misses). About half of those references are our estimates from the dose that saturates a face, whereas the calculation is for its best site. The 12 chances that H₂ or CH₄ reacts at a collision with a metal were 1.6 decades off, too high in 12, which passes (rev-vdW-DF2 was 1.0 decades off, too high in 10, and passes). The 43 full layers' densities were 27% off, which misses. On metals the outcome was right for 42 of 43 molecules that react on heating, and 18 of 27 that leave whole, which misses. Another 5 of its slowest cases hadn't ended. No rate was checked for a precursor of Mo, Ru or Hf, on a native oxide, or for any precursor on a layer.", "definitions": "Energies are electronic ones, in eV, with no zero-point term. A binding energy, a top and a reaction energy count from the surface and the molecule apart, and are negative where they lie lower. A reaction's top is its highest saddle, or what stands in for one, and its products may lie higher still. Its barrier is that top above the whole molecule's bound state, as it's given. No barrier was searched between that state and the gas or a path's start, so the desorption barrier is taken as the binding's size. A reaction's values are those of the site where its path was followed, and its product may lie lower at another. A table of the fastest reaction's rates takes each method's own fastest at each temperature. But on a layer each reaction's way in from the gas was followed too, and gives the top where it's the harder step. A layer's loss counts from the intact layer, with any co-reactant apart. It's that of one of the better-held molecules, so a weaker one may go sooner, and the last ones later. A method that has no value for it is given r²SCAN+rVV10's in the fates. Those and the uptakes are a freshly dosed layer's, before any co-reactant. A star marks what is bound to the surface, and ·H a molecule or ligand that has taken up a hydrogen.", "rates": {"about": "Rates are by transition-state theory, from each named method's energies on r²SCAN+rVV10's structures, with a value for each temperature. The spread is the range of the methods' logarithms. rev-vdW-DF2 and optB88-vdW are close kin, so their agreement shows little. Gases are ideal, with their translation, rigid rotation, symmetry number and spin. Calculated vibrations are r²SCAN+rVV10's harmonic ones, of the whole molecule and of the surface's light atoms that it engages. A small imaginary one counts as real, and any under 50 cm⁻¹ is raised to that. Estimated vibrations come from a rule of ours, which turns a gas's rigid motions into soft vibrations and is fitted to calculated ones, so their prefactors are only typical ones. On 919 calculated states, most of them outside that fit, it misses the free energy's thermal part by 12% on average (about 13-fold in a rate at 280 °C), and by far more with bulky ligands, so it's shifted to match a like calculated state where there is one. For a bulky precursor that is bonded or reacting on an insulator's layer, that shift instead comes from fits of ours to how tightly its structure is held, made on about 4,000 calculated states. With each face left out in turn, they miss those states' thermal part by 5% on average (about threefold in a rate at 250 °C). They're less sure in the most crowded states, and at a top that is no saddle. On a conductor's layer the same fits are used, and are less sure, since they were made on insulators. They're corrected there by half of their mean miss on the clean face, for that precursor or else for others. Every site is taken to cover 0.2 nm², to match the calculated one, to ignore its neighbours and to trap each molecule that strikes it while it's empty. Desorption follows from that by detailed balance. “At once” marks a constant over kT/h, about 10¹³ s⁻¹, where this theory fails and no spread is given. A reaction's rate is how fast an unreacted site is converted for good, if that were its only reaction. A product can fall back until its by-product leaves, or until a further step uses it up, which is assumed to take a second. Only the time that a site spends unreacted is counted, so a rate can exceed that step's. A layer's group that leaves as a molecule counts as lost only once it's in the gas. An H atom that splits off an arriving molecule on a metal is assumed not to return. The rate includes the wait for a molecule, so it can't exceed the collisions, and methods that all reach that limit may still differ on the barrier. Tunnelling, other conformers and a weakly bound molecule's free gliding are left out, so the spread isn't the whole error. These are single steps on an ideal face, and not rates of growth.", "celsius": [150, 250, 350], "pressures_Pa": {"precursor": 10, "inhibitor": 100, "co-reactant": 100}}, "surfaces": {"Ru(10-10)": {"is": "bare Ru(10-10)", "note": "In r²SCAN+rVV10 this slab is slightly lower with weak magnetic moments, which are probably an artefact of the functional.", "work_function_eV": {"r²SCAN+rVV10": 4.86}}, "HfO₂": {"is": "amorphous HfO₂ with 6.7 OH per nm²", "note": "This is one patch of 1.2 nm² of one glass, whose sites differ from each other and from other patches'.", "slab's_band_edges_from_the_vacuum_eV": {"r²SCAN+rVV10": {"highest_filled": -5.69, "lowest_empty": -1.4}, "HSE06-D3(BJ)": {"highest_filled": -6.39, "lowest_empty": -1.07}}}}, "precursor_on_the_clean_surfaces": {"Ru(10-10)": {"cell": "0.92 nm², 64 atoms before the gas, 3×3 k-points and 510 eV", "doubts": ["Some of these results are doubtful; see the notes after them."], "whole_molecule": {"held_by": "4 bonds between its Hf and the face's Ru and 3 bonds between its N and the face's Ru", "shortest_distances_Å": {"its Hf to the face's Ru": 2.78, "its N to the face's Ru": 2.14}, "its_most_stretched_bond": "Hf–N, by 11%", "bader_charge_of_the_bound_molecule_e": 0.06, "binding_energy_eV": {"r²SCAN+rVV10": -4.63, "rev-vdW-DF2": -4.11, "optB88-vdW": -4.13, "spread": "0.52 eV (11%)"}, "vibrations": "calculated", "desorption": {"log10_rate_constant_per_second": {"r²SCAN+rVV10": [-30.9, -20.5, -13.4], "rev-vdW-DF2": [-24.7, -15.4, -9.2], "optB88-vdW": [-25.0, -15.7, -9.4], "spread": [6.2, 5.1, 4.2]}}}, "fastest_reaction_by_r²SCAN+rVV10_at_250_C": {"equation": "Hf(NMe₂)₄ → C₈H₂₃HfN₄* + H*, by C–H scission", "doubts": ["Some of these results are doubtful; see the notes after them."], "sort": "scission of one of its C–H bonds", "bader_charge_of_the_gas's_atoms_at_its_end_e": -0.36, "reaction_energy_eV": {"r²SCAN+rVV10": -5.08, "rev-vdW-DF2": -4.55, "optB88-vdW": -4.52, "spread": "0.56 eV (11%)"}, "vibrations": "calculated", "notes_on_the_results": {"doubts": ["On its path the molecule comes near its periodic image, so the values include that contact."]}}, "other_reactions": [{"equation": "Hf(NMe₂)₄ → Hf(NMe₂)₃* + NMe₂*", "doubts": ["Some of these results are doubtful; see the notes after them."], "r²SCAN+rVV10": {"reaction_energy_eV": -4.58}, "notes_on_the_results": {"doubts": ["At 250 °C its product mostly falls back.", "On its path the molecule comes near its periodic image, so the values include that contact.", "Its reaction energy is that of a lower form of the product, to which no way was calculated."]}}], "notes_on_the_results": {"doubts": ["The bound molecule comes within 2.4 Å of its periodic image, so its energy includes that contact.", "The program warned of the electronic state or energy of the bound molecule (unconfirmed state)."]}}, "HfO₂": {"cell": "1.19 nm², 105 atoms before the gas, 1×1 k-points and 540 eV", "doubts": ["Some of these results are doubtful; see the notes after them."], "whole_molecule": {"held_by": "1 bond between its Hf and the face's O, 1 bond between its N and the face's Hf and 1 hydrogen bond between its N and the face's H", "shortest_distances_Å": {"its Hf to the face's O": 2.13, "its N to the face's Hf": 2.33, "its N to the face's H": 1.88}, "its_most_stretched_bond": "Hf–N, by 11%", "bader_charge_of_the_bound_molecule_e": 0.07, "binding_energy_eV": {"r²SCAN+rVV10": -2.19, "rev-vdW-DF2": -1.83, "optB88-vdW": -2.14, "HSE06-D3(BJ)": -2.18, "ωB97M-V": -2.24, "spread": "0.41 eV (19%)"}, "vibrations": "calculated", "desorption": {"log10_rate_constant_per_second": {"r²SCAN+rVV10": [-2.5, 2.2, 5.5], "rev-vdW-DF2": [5.7, 8.3], "optB88-vdW": [-1.9, 2.7, 5.9], "HSE06-D3(BJ)": [-2.4, 2.3, 5.5], "ωB97M-V": [-3.2, 5.0]}}}, "fastest_reaction_by_r²SCAN+rVV10_at_250_C": {"equation": "O–H* + Hf(NMe₂)₄ → O–Hf(NMe₂)₃* + HNMe₂", "doubts": ["Some of these results are doubtful; see the notes after them."], "sort": "exchange of its NMe₂ with the face's O–H", "lengths_at_its_top_Å": {"O–H, parting": 1.1, "Hf–O, forming": 2.56}, "desorption_barrier_of_the_by_product_eV": {"r²SCAN+rVV10": 1.08, "rev-vdW-DF2": 0.94, "optB88-vdW": 1.08, "HSE06-D3(BJ)": 0.92, "ωB97M-V": 1.17, "spread": "0.25 eV (23%)"}, "vibrations": "calculated and estimated", "notes_on_the_results": {"doubts": ["Another proposed path, which might be lower, came to nothing in DFT."]}}, "other_reactions": [{"equation": "Hf(NMe₂)₄ → HfC₈H₂₄N₄(H)*, with what it took from the face in brackets", "no_result": "DFT followed it, but its top, its product or its rate was unsound, so its values are left out. As calculated it wasn't clearly faster than those that are given, though it might be."}, {"equation": "Hf(NMe₂)₄ → Hf(NMe₂)₃* + NMe₂*", "no_result": "DFT followed it, but its top, its product or its rate was unsound, so its values are left out. As calculated it wasn't clearly faster than those that are given, though it might be."}], "notes_on_the_results": {"doubts": ["The face has rearranged under the bound molecule, in that 1 of its Hf–O bonds parted. The binding includes that, and no barrier to it was searched for."]}}}, "inhibitor_on_the_clean_surfaces": {"Ru(10-10)": {"cell": "0.92 nm², 64 atoms before the gas, 3×3 k-points and 510 eV", "whole_molecule": {"held_by": "6 bonds between its C and the face's Ru and 1 bond between its N and the face's Ru", "shortest_distances_Å": {"its C to the face's Ru": 2.14, "its N to the face's Ru": 2.16}, "its_most_stretched_bond": "C–C, by 6%", "bader_charge_of_the_bound_molecule_e": -0.43, "binding_energy_eV": {"r²SCAN+rVV10": -3.16, "rev-vdW-DF2": -2.88, "optB88-vdW": -2.62, "spread": "0.54 eV (17%)"}, "vibrations": "calculated", "desorption": {"log10_prefactor_per_second_at_250_C": 19.3, "log10_rate_constant_per_second": {"r²SCAN+rVV10": [-18.2, -11.0, -6.2], "rev-vdW-DF2": [-14.9, -8.3, -3.9], "optB88-vdW": [-11.8, -5.8, -1.8], "spread": [6.4, 5.2, 4.4]}}}, "fastest_reaction_by_r²SCAN+rVV10_at_250_C": {"equation": "aniline → C₆H₆N* + H*, by C–H scission", "sort": "scission of one of its C–H bonds", "lengths_at_its_top_Å": {"C–H, parting": 1.51}, "bader_charge_of_the_gas's_atoms_at_its_end_e": -0.89, "reaction_energy_eV": {"r²SCAN+rVV10": -3.59, "rev-vdW-DF2": -3.28, "optB88-vdW": -2.94, "spread": "0.65 eV (18%)"}, "vibrations": "calculated", "log10_prefactor_per_second_at_250_C": 13.1}, "other_reactions": [{"equation": "aniline → NHPh* + H*, by N–H scission", "doubts": ["Some of these results are doubtful; see the notes after them."], "r²SCAN+rVV10": {"reaction_energy_eV": -3.8}, "notes_on_the_results": {"doubts": ["Its reaction energy is that of a lower form of the product, to which no way was calculated."]}}]}, "HfO₂": {"cell": "1.19 nm², 105 atoms before the gas, 1×1 k-points and 540 eV", "whole_molecule": {"held_by": "1 bond between its N and the face's Hf and 1 hydrogen bond between its H and the face's O", "shortest_distances_Å": {"its N to the face's Hf": 2.45, "its H to the face's O": 1.93}, "bader_charge_of_the_bound_molecule_e": 0.05, "binding_energy_eV": {"r²SCAN+rVV10": -1.4, "rev-vdW-DF2": -1.18, "optB88-vdW": -1.42, "HSE06-D3(BJ)": -1.54}, "vibrations": "calculated", "desorption": {"log10_prefactor_per_second_at_250_C": 18.3, "log10_rate_constant_per_second": {"r²SCAN+rVV10": [3.1, 6.0, 8.0], "rev-vdW-DF2": [5.7, 8.1, 9.7], "optB88-vdW": [2.8, 5.8, 7.8], "HSE06-D3(BJ)": [1.4, 4.7, 6.9], "ωB97M-V": [1.9, 5.1, 7.2], "spread": [3.4, 2.8]}}}, "fastest_reaction_by_r²SCAN+rVV10_at_250_C": {"equation": "OH* + aniline → NHPh* + H₂O", "sort": "condensation of its N–H with the face's O–H group", "lengths_at_its_top_Å": {"N–H, parting": 1.44, "H–O, forming": 1.11, "Hf–N, forming": 2.28}, "reaction_energy_with_the_by_product_in_the_gas_eV": {"r²SCAN+rVV10": 0.28, "rev-vdW-DF2": 0.39, "optB88-vdW": 0.29, "HSE06-D3(BJ)": 0.1, "ωB97M-V": 0.25, "spread": "0.29 eV (104%)"}, "desorption_barrier_of_the_by_product_eV": {"r²SCAN+rVV10": 0.63, "rev-vdW-DF2": 0.58, "optB88-vdW": 0.65, "HSE06-D3(BJ)": 0.58, "ωB97M-V": 0.6, "spread": "0.07 eV (11%)"}, "vibrations": "calculated", "log10_prefactor_per_second_at_250_C": 13.2}, "other_reactions": [{"equation": "aniline → aniline*, which only swaps a proton with the face", "doubts": ["Some of these results are doubtful; see the notes after them."], "r²SCAN+rVV10": {"reaction_energy_eV": -1.37}, "notes_on_the_results": {"doubts": ["At 250 °C its product mostly falls back.", "Its saddle is very loose, or another motion's.", "Bonds other than its own changed too, and the energies include that.", "Its product is the whole molecule again, so its energy is no scission's, and its rate is only that of the swap."]}}]}}, "inhibitor_layers": {"Ru(10-10)": {"form": "a layer of C₆H₆N from aniline, held by C–Ru and N–Ru bonds (aniline → C₆H₆N* + ½ H₂)", "molecules_in_the_cell": 3, "molecules_per_nm2": 3.3, "height_Å": 3.7, "bonds_to_the_face": {"N–Ru": {"mean_Å": 2.07}, "C–Ru": {"for_each_molecule": 4.0, "mean_Å": 2.23}}, "share_of_the_face_hidden_from_above": 0.98, "widest_opening_from_above_Å": 0.4, "widest_opening_with_one_missing_Å": 3.5, "energy_of_adding_the_first_eV": {"r²SCAN+rVV10": -3.13, "rev-vdW-DF2": -2.96, "optB88-vdW": -2.72, "spread": "0.41 eV (13%)"}}, "HfO₂": {"form": "a layer of C₆H₆N from aniline, held by N–Hf bonds, in place of some of the face's OH (aniline + OH* → C₆H₆N* + H₂O)", "molecules_in_the_cell": 5, "molecules_per_nm2": 4.2, "height_Å": 4.2, "bonds_to_the_face": {"N–Hf": {"for_each_molecule": 1.6, "mean_Å": 2.26}}, "share_of_the_face_hidden_from_above": 0.95, "widest_opening_from_above_Å": 1.2, "widest_opening_with_one_missing_Å": 2.3, "face's_protons_left_in_the_cell": {"O–H": 3}, "energy_of_adding_the_first_eV": {"r²SCAN+rVV10": 0.23, "rev-vdW-DF2": 0.34, "optB88-vdW": 0.24, "HSE06-D3(BJ)": 0.04, "ωB97M-V": 0.19, "spread": "0.30 eV (130%)"}, "loss_by_heat": {"equation": "C₆H₆N* + H* → aniline", "doubts": ["Some of these results are doubtful; see the notes after them."], "reaction_energy_with_the_by_product_in_the_gas_eV": {"r²SCAN+rVV10": 1.11, "rev-vdW-DF2": 0.84, "optB88-vdW": 1.06, "HSE06-D3(BJ)": 1.26, "ωB97M-V": 1.13, "spread": "0.42 eV (38%)"}, "vibrations": "calculated and estimated", "log10_rate_per_molecule_per_second": {"r²SCAN+rVV10": [4.8, 6.9], "rev-vdW-DF2": [6.7, 8.0], "optB88-vdW": [0.9, 4.2, 6.4], "HSE06-D3(BJ)": [0.2, 3.6, 5.9], "ωB97M-V": [0.3, 3.7, 6.0]}, "notes_on_the_results": {"doubts": ["A stretch of its way has no located saddle, and a higher one may lie there.", "Its top has no imaginary vibration among the atoms that were moved, so it's very flat, or needs more of the face to move.", "The layer is crowded, in that its weakest molecule gains 0.5 eV less than a lone one in r²SCAN+rVV10. Any one molecule's loss can relieve that, so a fast loss may only thin the layer."]}}, "loss_by_H₂O": {"equation": "C₆H₆N* + H₂O → aniline + OH*", "doubts": ["Some of these results are doubtful; see the notes after them."], "reaction_energy_with_the_by_product_in_the_gas_eV": {"r²SCAN+rVV10": -0.2, "rev-vdW-DF2": -0.23, "optB88-vdW": -0.03, "HSE06-D3(BJ)": 0.04, "ωB97M-V": -0.04, "spread": "0.27 eV (135%)"}, "vibrations": "calculated", "log10_rate_per_molecule_per_second": {"r²SCAN+rVV10": [4.2, 4.4, 4.0], "rev-vdW-DF2": [3.8, 3.4, 3.1], "optB88-vdW": [4.4, 4.0, 3.7], "HSE06-D3(BJ)": [3.1, 2.9, 2.7], "ωB97M-V": [3.3, 3.4, 3.1]}, "notes_on_the_results": {"doubts": ["A stretch of its way has no located saddle, and a higher one may lie there.", "One of its bonds parts where no saddle was located, so its saddle is that of another stage.", "The layer is crowded, in that its weakest molecule gains 0.5 eV less than a lone one in r²SCAN+rVV10. Any one molecule's loss can relieve that, so a fast loss may only thin the layer."]}}, "notes_on_the_results": {"doubts": ["At 200 °C, with the inhibitor at 100 Pa and what it gives off at 0.1 Pa, this layer's free energy is about 1.2 eV a cell above that of the clean face, by r²SCAN+rVV10 and a lone molecule's thermal terms. So it would fill only with more of the inhibitor, or less of that gas."]}}}, "precursor_on_a_full_layer": {"Ru(10-10)": {"cell": "0.92 nm², with 103 atoms in the slab and its layer, 3×3 k-points and a cutoff of 510 eV", "doubts": ["Some of these results are doubtful; see the notes after them."], "whole_molecule": {"held_by": "no bond or hydrogen bond, going by distances", "shortest_distances_Å": {"its H to an inhibitor's C": 2.57}, "bader_charge_of_the_bound_molecule_e": -0.01, "binding_energy_eV": {"r²SCAN+rVV10": -1.01, "rev-vdW-DF2": -0.87, "optB88-vdW": -1.23, "spread": "0.36 eV (36%)"}, "vibrations": "estimated", "desorption": {"log10_prefactor_per_second_at_250_C": 19.1, "log10_rate_constant_per_second": {"r²SCAN+rVV10": [8.4, 10.4, 11.8], "rev-vdW-DF2": [10.1, 11.8, 13.0], "optB88-vdW": [5.7, 8.3, 10.0], "spread": [4.4, 3.5, 3.0]}}}, "fastest_reaction_by_r²SCAN+rVV10_at_250_C": {"equation": "[C₆H₅N]H* + Hf(NMe₂)₄ → [C₆H₅N]Hf(NMe₂)₃* + HNMe₂, where the inhibitor's group is in square brackets", "sort": "an attack at the inhibitor's own N–H", "lengths_at_its_top_Å": {"N–H, parting": 1.33, "Hf–N, forming": 2.36}, "reaction_energy_with_the_by_product_in_the_gas_eV": {"r²SCAN+rVV10": -0.48, "rev-vdW-DF2": -0.2, "optB88-vdW": -0.49, "spread": "0.29 eV (60%)"}, "desorption_barrier_of_the_by_product_eV": "The products lie under 0.1 eV higher apart than where the path ended, which may be a strained state.", "vibrations": "estimated", "log10_prefactor_per_second_at_250_C": 10.3}, "other_reactions": [{"equation": "Hf(NMe₂)₄ → C₈H₂₃HfN₄* + H*, by C–H scission", "doubts": ["Some of these results are doubtful; see the notes after them."], "r²SCAN+rVV10": {"reaction_energy_eV": -0.15}, "notes_on_the_results": {"doubts": ["Its saddle wasn't followed down to the reactants and the products.", "The search moved inhibitors by up to 2.2 Å across the face, and the energies include that. No barrier to those moves was calculated, so the layer may block more than this shows."]}}, {"equation": "Hf(NMe₂)₄ → Hf(NMe₂)₃* + NMe₂*", "doubts": ["Some of these results are doubtful; see the notes after them."], "r²SCAN+rVV10": {"reaction_energy_eV": 1.32}, "notes_on_the_results": {"doubts": ["At 250 °C its product mostly falls back.", "The search moved inhibitors by up to 2.6 Å across the face, and the energies include that. No barrier to those moves was calculated, so the layer may block more than this shows."]}}], "notes_on_the_results": {"doubts": ["The bound precursor comes within 2.8 Å of its periodic image, so its energy includes that contact."]}}}, "precursor_on_a_layer_with_one_molecule_missing": {"Ru(10-10)": {"cell": "0.92 nm², with 90 atoms in the slab and its layer, 3×3 k-points and a cutoff of 510 eV", "doubts": ["Some of these results are doubtful; see the notes after them."], "not_searched": ["No further reaction was searched, since in the learned potential the precursor reacts freely with the face itself."], "whole_molecule": {"held_by": "hydrogen bonding of its N to an inhibitor's H", "shortest_distances_Å": {"its N to an inhibitor's H": 2.39}, "height_of_its_Hf_above_the_undisturbed_layer's_highest_heavy_atom_Å": 3.0, "bader_charge_of_the_bound_molecule_e": 0.04, "binding_energy_eV": {"r²SCAN+rVV10": -1.34, "rev-vdW-DF2": -1.1, "optB88-vdW": -1.44, "spread": "0.34 eV (25%)"}, "vibrations": "estimated", "desorption": {"log10_prefactor_per_second_at_250_C": 19.1, "log10_rate_constant_per_second": {"r²SCAN+rVV10": [4.5, 7.3, 9.2], "rev-vdW-DF2": [7.3, 9.6, 11.1], "optB88-vdW": [3.3, 6.3, 8.4], "spread": [4.0, 3.3, 2.7]}}}, "fastest_reaction_by_r²SCAN+rVV10_at_250_C": {"equation": "Hf(NMe₂)₄ → C₈H₂₃HfN₄* + H*, by C–H scission", "doubts": ["Some of these results are doubtful; see the notes after them."], "sort": "scission of one of its C–H bonds", "lengths_at_its_top_Å": {"C–H, parting": 1.18}, "reaction_energy_eV": {"rev-vdW-DF2": -1.0, "optB88-vdW": -1.17}, "vibrations": "estimated", "log10_prefactor_per_second_at_250_C": 8.6, "notes_on_the_results": {"doubts": ["By r²SCAN+rVV10 at 250 °C its H could return within a second, so its rate holds only if that H is carried off."]}}, "notes_on_the_results": {"doubts": ["The bound precursor comes within 2.7 Å of its periodic image, so its energy includes that contact."]}}}, "comparison": {"about": "These are calculated steps on ideal slabs, and no forecast of whether or where a film grows, even where the methods agree. A rule that we built on such steps called 22 of 50 published cases of selective deposition rightly (44%), where always saying “no selectivity” gets 25. What follows comes from the same states as the rates above. The precursor's uptake is how often an empty site gains it for at least a second. Where the bound molecule stays that long, every collision is assumed to count, less any that a calculated saddle before that state turns back. Otherwise it's the collisions times the chance of its likeliest reaction that leaves its central atom there. It has a range where a product can fall back or carry that atom off, or where the whole molecule, if it ignored its neighbours, would fill most sites but leaves within a second, as the further step that uses that state up takes a second or no time. Where r²SCAN+rVV10 has a by-product leave within that second, its calculated exit is the further step, and gives no range. By our own criterion the inhibitor stays where a lone molecule takes the layer's form within 100 s at 100 Pa, and then can't return to the gas within a second. A form that loses an H to a metal, or an acidic one to a bare metallic nitride's N or a metal's adsorbed O (whose hop to the metal is assumed), stays instead unless it's over 0.2 eV uphill in free energy, with that H adsorbed or gone as H₂ at 0.1 Pa, and always where we lack the H's energy. The layer is then taken to be complete, unless heat removes one of its molecules, or takes one over the top of a scission on a metal (other than a β hydrogen's), within a second, which may only thin it, and the precursor then has no rate. Nor has it where a form that wouldn't last crosses such a top, or loses one of two fragments other than H, sooner than it returns to the gas. Otherwise, where no form stays the surface is taken to be clean, though a few molecules may still break there, and where only another form does, whose layer wasn't calculated, the precursor has no rate. A layer is full by our own cut-off on what a further molecule gains, and a missing molecule's site is as it was before the inhibitor came. Further bonds, cross-links and reactions of a molecule's leftover ligands are left out, and only a few sorts of loss were searched. A form that has given off a by-product is assumed not to return, though on a hydroxylated oxide it might, by taking a neighbouring OH's proton.", "the_inhibitor's_fate": {"Ru(10-10)": {"note": "These leave out its decomposition, which has no calculated rate.", "r²SCAN+rVV10": ["stays unless it decomposes", "stays unless it decomposes", "stays unless it decomposes"], "rev-vdW-DF2": ["stays unless it decomposes", "stays unless it decomposes", "stays unless it decomposes"], "optB88-vdW": ["stays unless it decomposes", "stays unless it decomposes", "stays unless it decomposes"]}, "HfO₂": {"r²SCAN+rVV10": ["thins or decomposes", "thins or decomposes", "thins or decomposes"], "rev-vdW-DF2": ["thins or decomposes", "thins or decomposes", "thins or decomposes"], "optB88-vdW": ["thins or decomposes", "thins or decomposes", "thins or decomposes"], "HSE06-D3(BJ)": ["thins or decomposes", "thins or decomposes", "thins or decomposes"], "ωB97M-V": ["reacts too slowly to stay", "thins or decomposes", "thins or decomposes"]}}, "log10_of_the_precursor's_uptake_on_Ru(10-10)_over_that_on_HfO₂": {"without the inhibitor": {"r²SCAN+rVV10": [0.0, 0.0, 0.0], "rev-vdW-DF2": [0.0, 0.0, 0.2], "optB88-vdW": [0.0, 0.0, 0.0], "spread": [0.0, 0.0, 0.2]}}, "at_250_C": {"the inhibitor": "By r²SCAN+rVV10, on Ru(10-10) the inhibitor stays unless it decomposes, and on HfO₂ it thins or decomposes. On Ru(10-10) the layer's form comes from scission of its N–H bond, but a lone molecule mostly reacts by scission of one of its C–H bonds, from which no way to that form was calculated. On Ru(10-10) no rate is given for the layer's loss by heat or H₂O. On HfO₂ heat removes a better-held molecule of the layer in very roughly 10^-5 s (C₆H₆N* + H* → aniline, +1.1 eV). What that leaves can differ from the calculated gap. On HfO₂ H₂O removes a better-held molecule of the layer in very roughly 10^-4 s (C₆H₆N* + H₂O → aniline + OH*, -0.2 eV). What that leaves can differ from the calculated gap.", "without the inhibitor": "By r²SCAN+rVV10, on Ru(10-10) the precursor binds by 4.6 eV and stays, and is assumed to be taken up at every collision, which is an upper limit, as any barrier on its way in is left out. On HfO₂ the precursor is taken up by reacting (O–H* + Hf(NMe₂)₄ → O–Hf(NMe₂)₃* + HNMe₂), at about 10^4 s⁻¹. Its calculated uptake is within tenfold on the two by all 3 methods. It's over 1 s⁻¹ on both by all 3 methods."}}, "run_times": {"about": "Measured hours of all the calculations that this pair draws on, most of which other records share. A card is a GPU.", "programs": ["dft", "dft", "PET-MAD-S 1.6.0", "dft-python", "simple-dftd3 1.7"], "r²SCAN+rVV10": {"core_hours": 3520.38}, "rev-vdW-DF2": {"core_hours": 137.15}, "optB88-vdW": {"core_hours": 128.62}, "HSE06-D3(BJ)": {"core_hours": 34.07, "card_hours": 0.3}, "ωB97M-V": {"core_hours": 98.83, "card_hours": 0.68}, "searches, and other runs": {"core_hours": 608.67, "card_hours": 0.39}}}